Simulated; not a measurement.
{"formula": "CrNi4Zn3", "space_group": "P4/mmm", "property": "relaxed structure and formation energy", "method": {"name": "r²SCAN", "program": "dft", "known_error": "On magnetic metals in our tests, it missed measured formation enthalpies by 0.08 eV per atom and volumes by 2% on average. Its competing phases and elements may have used any of our builds. Put on one zero, their energies agreed within 0.13 meV per atom in nine of ten, but about one magnetic run in fifty ended in another state."}, "notes": ["A learned potential took the relaxation's first steps, and DFT finished it. No distortion of lower symmetry was looked for, except any that an order of spins or orbitals brings, so the crystal may be unstable against one.", "The hull is built from a list of measured and predicted phases of these elements, in the same method. Most of those were relaxed by a learned potential and then loosely by DFT, which in a few left the potential's cell as it was.", "In our tests the cohesive energies of 22 transition metals missed by 0.4 eV per atom on average, and a compound carries its elements' errors in proportion.", "The states at the Fermi level are averaged over about 0.1 eV.", "A label such as Ni1 counts that element's sites, in the structure's order.", "The formation energy is relative to antiferromagnetic bcc Cr, ferromagnetic fcc Ni and hcp Zn.", "Our list of phases has no other structure of this formula, so none was compared.", "r²SCAN puts the magnetic metals Cr, Fe and Co too low in energy beside many of their compounds, so one that has been made can seem unstable, most of all where that element is among its competing phases. In our tests, the formation energies of CoSb, Co₂P, Zr₂Co, HfCo₂, FeGe, FeSi and Cr₃Si lay about 0.1 to 0.2 eV per atom above measured ones, but those of Pt's alloys with Cr or Fe (CrPt₃, FePt, FePt₃ and Fe₃Pt) lay about as far below.", "r²SCAN can give a metal moments that are too large, or that the real one lacks, and can choose the wrong order."], "values": {"formation_energy_eV_per_atom": -0.178, "energy_above_hull_meV_per_atom": 13, "cohesive_energy_eV_per_atom": 3.49, "band_gap_eV": 0.0, "states_at_fermi_level_per_eV_per_atom": 0.55, "unenhanced_sommerfeld_coefficient_mJ_per_K2_per_mol_of_atoms": 1.3, "density_g_per_cm3": 8.63, "volume_Å3_per_atom": 11.62, "magnetic_order": "antiferromagnetic", "kind_of_order_is_decided_in_this_method": true, "net_moment_μB_per_formula_unit": 0.0, "dimensions_of_bonding": 3, "is_polar": false, "nearest_neighbours_Å": {"Ni–Zn": 2.49, "Cr–Ni": 2.54}, "neighbours": {"Cr": "8 Ni at 2.54 Å and 4 Cr at 2.62 Å [cuboctahedron]", "Ni1": "4 Zn at 2.50 Å, 4 Cr at 2.54 Å and 4 Ni at 2.62 Å [cuboctahedron]", "Ni2": "8 Zn (4 at 2.49 and 4 at 2.50 Å) and 4 Ni at 2.62 Å [cuboctahedron]", "Zn1": "8 Ni at 2.50 Å and 4 Zn at 2.62 Å [cuboctahedron]", "Zn2": "8 Ni (4 at 2.49 and 4 at 2.50 Å) and 4 Zn at 2.62 Å [cuboctahedron]"}, "shortest_distances_of_other_pairs_Å": {"Cr–Zn": 3.42}, "lowest_mixture_of_other_formulas": [{"formula": "NiZn", "space_group": "P4/mmm", "share_of_atoms": 0.75, "formation_energy_eV_per_atom": -0.254, "structure_is_from": "the Materials Project"}, {"formula": "Cr", "share_of_atoms": 0.125}, {"formula": "Ni", "share_of_atoms": 0.125}], "energy_above_that_mixture_meV_per_atom": 13}, "structure": {"cell": {"a": 2.623, "c": 13.508}, "sites": [["Cr", "1a", 0, 0, 0], ["Ni", "2h", 0.5, 0.5, 0.129], ["Ni", "2h", 0.5, 0.5, 0.3762], ["Zn", "1b", 0, 0, 0.5], ["Zn", "2g", 0, 0, 0.2534]], "relaxed_in": "r²SCAN", "before_relaxation": {"source": "a calculated one from the Alexandria database", "space_group": "P4/mmm", "cell": {"a": 2.608, "c": 13.939}, "sites": [["Cr", "1a", 0, 0, 0], ["Ni", "2h", 0.5, 0.5, 0.1208], ["Ni", "2h", 0.5, 0.5, 0.3745], ["Zn", "1b", 0, 0, 0.5], ["Zn", "2g", 0, 0, 0.2496]]}}, "run_times": {"relaxation_and_ground_state": ["The learned potential PET-OMat, first guess at the structure, which DFT may not use (8 atoms): 11 s on 4 vCPUs (AMD EPYC).", "r²SCAN single point, 15 runs: from 9 s (8 atoms, 484 k-points, light settings) to 29 s (8 atoms, 864 k-points, spin-polarised) on 4 vCPUs (AMD EPYC), summing to 4.8 min.", "r²SCAN single point, 8 runs (spin-polarised): from 10 s (16 atoms, 256 k-points, light settings) to 42 s (32 atoms, 128 k-points, light settings) on 16 vCPUs, summing to 2.9 min.", "r²SCAN relaxation, 10 runs (spin-polarised): from 10 s (16 atoms, 196 k-points, 2 steps) to 1.8 min (32 atoms, 121 k-points, 12 steps) on 16 vCPUs (AMD EPYC), summing to 6.1 min.", "r²SCAN single point with band energies (16 atoms, 484 k-points, bands at 141 k-points, spin-polarised): 34 s on 16 vCPUs (AMD EPYC).", "Together these used 2.9 vCPU-hours."]}}